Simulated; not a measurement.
{"material": "amorphous In₈₁Zn₁₂Al₇ oxide", "nominal_atomic_percent": {"Al": 2.87, "In": 33.2, "O": 59.02, "Zn": 4.92}, "how_its_cells_were_made": "The learned potential PET-MAD-S 1.6 cooled 6 melts of about 100 atoms (starting temperature 3100 to 3500 K) at 70 to 610 K/ps, with its pressure corrected to DFT's, to 45% of their starting temperature, and then to 300 K in a few ps. VASP, in r²SCAN+rVV10 without spin, then relaxed each glass's atoms and volume at 0 K. Springs kept the hot anions from pairing. So fast a quench leaves more disorder than a real glass has, and the composition may really crystallise or unmix.", "cells": 6, "density": {"method": "The volume that VASP's r²SCAN+rVV10 gave after the learned potential's quench.", "known_error": "It was 4% from the measured density (root mean square) in 45 oxide glasses and dense films.", "g_per_cm3": 6.56}, "thermal_conductivity": {"method": "Calculated by the harmonic theory of Allen and Feldman, in r²SCAN+rVV10 without spin, by our plane-wave PAW DFT code. That relaxed each cell's atoms again at its volume, to 0.003 eV/Å, and found its force constants by perturbation theory, at 500 eV and Γ. They were interpolated to 4×4×4 wavevectors, with the long-ranged forces of the Born charges. A mode's diffusivity sums its couplings to the others by the heat flux, and we gave that sum's delta function a Gaussian's standard deviation of 0.99 to 1 meV, which is four spacings of the lower half of the modes. The modes have Bose–Einstein statistics, and the structure is frozen at every temperature. Anharmonicity, the long free paths of sound waves, any electrons' heat and a film's interfaces are left out.", "known_error": "It usually reads low, and it failed its check on films. For about 55 bulk oxide glasses at room temperature, it gave a median 0.8 of the measured value, and 0.65 to 1.1 for eight in ten. About a quarter of those were measured as diffusivities, which we multiplied by our own heat capacities. For 19 oxide and nitride films the median was 0.8 too, but that range was 0.5 to 1.6, and it predicted the changes between one laboratory's films no better than assuming none. In–Zn and In–Ga–Zn oxides read 0.45 to 0.75, and no oxide of Hf or Zr could be checked. Other temperatures are nearly unchecked, and the cold values can be much lower still, as Si₃N₄'s was at 100 K.", "numerical_tests": "In tests on three to fourteen oxide cells each, other k-points, a higher cutoff or HSE06 moved the value at 300 K by under 2%. Twice the atoms moved Al₂O₃'s by 2%, and SiO₂'s by −1 ± 8%. VASP's force constants, with our own sum, agreed within 3% in two cells.", "cautions": ["Some of these results are doubtful; see the notes after them."], "at_300_k_w_per_m_k": 0.783, "its_standard_error_over_the_cells": 0.01, "by_cell_at_300_k_w_per_m_k": {"1": 0.763, "2": 0.799, "3": 0.739, "4": 0.798, "5": 0.777, "6": 0.819}, "thermal_diffusivity_at_300_k_mm2_per_s": 0.312, "by_temperature_w_per_m_k": {"100 K": 0.446, "150 K": 0.582, "200 K": 0.676, "250 K": 0.739, "300 K": 0.783, "400 K": 0.834, "500 K": 0.862, "600 K": 0.878}, "notes_on_the_results": {"cautions": ["In cell 2, the Bragg reflections are near or over our limit for a glass, so there may be some crystalline order."]}}, "minimum_thermal_conductivity": {"method": "Cahill and Pohl's formula, for comparison, with the speeds of sound from Voigt's averages of VASP's r²SCAN+rVV10 elastic constants. For those a learned potential proposed how the ions follow a strain.", "known_error": "For about 75 oxides and nitrides, the value at 300 K was a median 1.0 times the measured one, and 0.7 to 1.6 for eight in ten. Such cells' Young's moduli average about a fifth under the measured ones, so the speeds are probably a tenth low.", "longitudinal_and_transverse_speeds_km_per_s": [5.0, 2.46], "at_300_k_w_per_m_k": 0.89, "at_high_temperature_w_per_m_k": 1.0}, "thermodynamics": {"method": "Our harmonic sums over the same r²SCAN+rVV10 modes of our DFT code, at constant volume.", "known_error": "They weren't checked against measurements. They leave out anharmonicity, expansion, the glass transition and the configurational entropy.", "heat_capacity_j_per_g_k": {"100 K": 0.173, "150 K": 0.25, "200 K": 0.309, "250 K": 0.352, "300 K": 0.382, "400 K": 0.42, "500 K": 0.44, "600 K": 0.452}, "vibrational_entropy_at_300_k_j_per_k_and_mole_of_atoms": 22.2, "zero_point_energy_mev_per_atom": 61.3}, "vibrations": {"method": "Our sums over the same harmonic r²SCAN+rVV10 modes and Allen–Feldman diffusivities of our DFT code, with the cells pooled. A participation ratio is 1 where all atoms share a mode's energy equally.", "known_error": "They weren't checked against measurements. In four cells of various glasses, VASP's wavenumbers agreed within about 5 cm⁻¹ (root mean square). So small a cell describes the lowest band poorly, and overstates a localised mode's participation ratio.", "columns": ["per cent of the modes", "their mean diffusivity in mm²/s", "per cent of the conductivity at 300 K", "their mean participation ratio at Γ", "per cent of the infrared intensity at Γ, by the Born charges of every cell"], "by_wavenumber_per_cm": {"0 to 50": [2.2, 0.778, 6.8, 0.21, 0.3], "50 to 100": [9.6, 0.472, 18.1, 0.28, 1.3], "100 to 150": [12.5, 0.409, 20.2, 0.31, 2.4], "150 to 200": [9.8, 0.374, 14.1, 0.35, 4.6], "200 to 250": [8.1, 0.248, 7.4, 0.34, 5.2], "250 to 300": [6.6, 0.176, 4.1, 0.3, 8.7], "300 to 350": [7.0, 0.223, 5.2, 0.29, 11.8], "350 to 400": [6.8, 0.246, 5.2, 0.29, 15.2], "400 to 450": [7.0, 0.267, 5.4, 0.28, 15.8], "450 to 500": [6.9, 0.255, 4.7, 0.28, 11.8], "500 to 550": [7.1, 0.241, 4.2, 0.26, 7.9], "550 to 600": [6.0, 0.203, 2.7, 0.23, 4.9], "600 to 650": [5.0, 0.146, 1.5, 0.17, 3.5], "650 to 700": [2.9, 0.069, 0.4, 0.08, 2.5], "700 to 750": [1.7, 0.037, 0.1, 0.04, 1.8], "750 to 800": [0.7, 0.038, 0.0, 0.04, 1.4], "800 to 850": [0.2, 0.025, 0.0, 0.03, 0.7], "850 to 900": [0.1, 0.014, 0.0, 0.02, 0.3]}}, "dielectric_response": {"method": "Perturbation theory in r²SCAN+rVV10 by our DFT code, on a shifted 2×2×2 mesh, with the ions' part from the harmonic modes at Γ. One soft mode can dominate that part in a cell, so these are medians over every cell.", "known_error": "These weren't themselves checked against measurements. In 356 oxide cells both constants were a median 2% above those of a method in VASP, whose static constant erred by about 25% against measured oxides. That one was 1.6 to 1.8 times too high for five of nine films with much La or Zr, and only 0.4 to 0.6 of the four highest measured constants, those of Nb₂O₅, SrTa₂O₆, LaLuO₃ and a bismuth borate.", "electronic_dielectric_constant": 4.4, "static_dielectric_constant": 16.3, "mean_born_charges_e": {"Al": 2.83, "In": 3.23, "O": -2.13, "Zn": 2.17}}, "notes_on_the_results": {"remarks": ["3 of the 6 melts showed Bragg peaks at first, and ended amorphous only when cooled again, faster."]}, "run_times": ["r²SCAN+rVV10 relaxation, perturbation theory with a field and Allen–Feldman sums in our DFT code, 6 runs (100 atoms): 580 to 823 s each on 16 vCPUs (AMD EPYC)."]}